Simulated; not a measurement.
{"formula": "Ca2PdO3", "space_group": "Immm", "property": "refractive index and optical absorption", "method": {"name": "r²SCAN by independent particles, moved to HSE06's gap, without excitons, local fields, phonons or spin–orbit coupling", "program": "dft", "known_error": "In our tests on 54 crystals with direct gaps over 1.2 eV, it missed the refractive index measured below the gap by 3% on average, while Abbe numbers were about a quarter too high, and absorption near the edge was often only half the measured."}, "notes": ["The onsets share the error of HSE06's gap. We have no test on such crystals, and in our tests on nine compounds of Pd, Pt or Ir without moments, none an oxide, fluoride or chloride, HSE06 missed the measured gap by 0.3 eV on average, either way.", "Coordinates of k are in the reciprocal axes of the conventional cell."], "caution": "Some of these results are doubtful; see the notes after them.", "values": {"refractive_index_at_long_wavelengths": 2.17, "electronic_permittivity": 4.71, "refractive_index_at_589_nm": 2.26, "refractive_index_at_589_nm_by_polarisation": {"along a": 2.13, "along b": 2.33, "along c": 2.32}, "birefringence_at_long_wavelengths": 0.176, "birefringence_at_589_nm": 0.199, "abbe_number": null, "onset_of_direct_absorption_at_1_per_μm_eV": 3.42, "onset_above_band_gap_eV": 1.42, "onset_of_direct_absorption_at_10_per_μm_eV": 3.47, "direct_absorption_at_589_nm_per_μm": 0, "efficiency_of_an_ideal_solar_cell_0.5_μm_thick_by_direct_absorption_percent": 1.9}, "structure": {"cell": {"a": 3.282, "b": 3.92, "c": 12.24}, "sites": [["Ca", "4i", 0, 0, 0.3507], ["Pd", "2a", 0, 0, 0], ["O", "2d", 0.5, 0, 0.5], ["O", "4i", 0, 0, 0.1656]], "relaxed_in": "r²SCAN", "starting_structure": "a calculated one from the Alexandria database"}, "ground_state": {"method": "r²SCAN", "program": "dft", "energy_above_hull_meV_per_atom": 59, "magnetic_order": "none"}, "notes_on_the_results": {"notes": ["Every transition is moved up by 1.39 eV, which makes the least direct gap 2.36 eV, as in HSE06. The band gap in HSE06 is 2.00 eV, and without phonons nothing is absorbed between the two.", "The transition across r²SCAN's least direct gap, at the zone-boundary point k = (0, 0, 1), is forbidden or nearly so: its Kane energy 2|p|²/m is under 0.01 eV. The first transition at that point whose mean Kane energy is 1 eV or more lies 2.17 eV higher.", "Direct absorption that is under 1 per μm, but can still matter in a thick piece, begins at the least direct gap of 2.36 eV.", "Some polarisation reaches 1 per μm at 3.36 eV, and at 3.45 eV all of them do, a spread of 0.10 eV. By axis, it is first reached at 3.45 eV along a, 3.42 eV along b and 3.36 eV along c.", "Up to 9 eV, the mean ε₂, smoothed, has peaks of 4.4 at 4.7 eV and 6.0 at 7.3 eV.", "The mean index rises by 0.0826 from 656 to 486 nm, for an Abbe number of 15.3, which doesn't count, since the crystal absorbs at or near those wavelengths.", "Sunlight (AM1.5G) offers 14.5 mA/cm² above the band gap of 2.00 eV, of which a film 500 nm thick on a mirror, with no reflection at its front, absorbs 1.3 by direct transitions. With only the radiative loss of a perfect absorber with that gap, a film's efficiency would be 1.9%. With so indirect a gap a real film also absorbs with a phonon's help, as silicon does, and could be far more efficient. That is as uncertain as the absorption near the edge.", "The shift exceeds the gap that it corrects, so the strength of the absorption near the edge is uncertain.", "The remaining notes are on the crystal's structure and ground state.", "In our tests on compounds of Rh, Ir, Pd, Pt or Au with oxygen or a halogen, so narrow a gap in r²SCAN was typically 45 to 65% narrower than HSE06's, which may itself be too wide."]}, "run_times": {"this_property": ["HSE06 single point with band energies (6 atoms, 243 k-points, bands at 5 k-points): 21 s on 16 vCPUs (AMD EPYC).", "r²SCAN single point with independent-particle optics, 2 runs (6 atoms, 405 k-points): 11 s (1 k-point for the optics, 24 empty bands) and 3.0 min (33 empty bands) on 4 vCPUs (AMD EPYC).", "Together these used 18 vCPU-minutes."]}}